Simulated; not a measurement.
{"formula": "Mn3Pt7", "space_group": "C2/m", "property": "plasma frequency and Fermi velocity", "method": {"name": "r²SCAN", "program": "The DFT code and BoltzTraP2 26.3.1", "known_error": "In our tests on 28 metals, its plasma frequencies missed the measured ones by 13% in the median and were mostly too high, most of all in the magnets Fe and FeSn, at 1.7 and 2.6 times the measured."}, "notes": ["BoltzTraP2 interpolated the bands from 12172 irreducible k-points. The sums over the Fermi surface are at 300 K, without spin–orbit coupling. The plasma frequency is Drude's, unscreened. All electrons are taken to have one mean free path λ, which isn't calculated. Correlations that make electrons heavier are left out.", "These are the figures of the magnetic order that is given, and can change much with that order.", "The remaining notes are on the crystal's structure and ground state.", "r²SCAN can give a metal moments that are too large, or that the real one lacks, and can choose the wrong order."], "values": {"plasma_frequency_eV": 3.29, "rms_fermi_velocity_1e5_m_per_s": 3.02, "resistivity_times_mean_free_path_1e-16_ohm_m2": 15.4, "lowest_plasma_frequency_eV": 2.89, "highest_plasma_frequency_eV": 3.48, "resistivity_times_mean_free_path_along_best_axis_1e-16_ohm_m2": 13.3, "resistivity_times_mean_free_path_along_worst_axis_1e-16_ohm_m2": 20.0}, "structure": {"cell": {"a": 14.162, "b": 3.913, "c": 5.518, "beta": 102.01}, "sites": [["Mn", "2a", 0, 0, 0], ["Mn", "4i", 0.1982, 0, 0.6058], ["Pt", "2c", 0, 0, 0.5], ["Pt", "4i", 0.2011, 0, 0.1067], ["Pt", "4i", 0.3967, 0, 0.695], ["Pt", "4i", 0.4007, 0, 0.1978]], "relaxed_in": "r²SCAN", "starting_structure": "a calculated one from the Alexandria database"}, "ground_state": {"method": "r²SCAN", "program": "dft", "energy_above_hull_meV_per_atom": 21, "magnetic_order": "antiferromagnetic"}, "notes_on_the_results": {"notes": ["The plasma frequency is 3.48 eV along b, 3.47 at 8° from c and 2.89 at 8° from the normal to the bc plane, with a root mean square of 3.29. On their own k-mesh, these sums have 0.68 states per eV and atom at the Fermi level.", "The resistivity times λ is 13.3 × 10⁻¹⁶ Ω m² at 3° from c, 14.3 along b and 20.0 at 3° from the normal to the bc plane, with a harmonic mean of 15.4."]}, "run_times": {"this_property": ["r²SCAN single point with band energies, 76 runs (20 atoms, 324 k-points, spin-polarised): from 67 s (bands at 69 k-points) to 4.7 min (bands at 254 k-points) on 16 vCPUs, summing to 2.3 h.", "BoltzTraP2, band interpolation and Boltzmann transport, 4 runs (20 atoms, 22 bands): from 4 s (69 irreducible k-points) to 14 s (1,527 irreducible k-points) on 4 vCPUs (Intel Xeon), summing to 28 s.", "BoltzTraP2, band interpolation and Boltzmann transport, 2 runs (20 atoms, 22 bands): 61 s (4,302 irreducible k-points) and 7.9 min (12,172 irreducible k-points) on 32 vCPUs.", "Together these used 42 vCPU-hours."]}}